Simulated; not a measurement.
{"material": "amorphous Hf₈₆Al₁₄ oxynitride with 49% N", "family": "amorphous high-κ oxides", "design": {"base": "Hf", "second": "Al", "second_percent": 14, "third": null, "third_percent": 0, "fourth": null, "fourth_percent": 0, "nitrogen": 49}, "nominal_atomic_percent": {"Al": 5.49, "Hf": 33.72, "N": 29.79, "O": 31.0}, "method": "One cell of this glass, which learned potentials quenched from the melt and DFT then relaxed. One cell's values scatter about the glass's. Springs kept the hot anions from pairing. So fast a quench leaves more disorder than a real glass has, and the composition may really crystallise or unmix. VASP then calculated the cells in r²SCAN+rVV10 at one k-point, without spin. A cell counts as relaxed if no force is over 0.15 eV/Å. A learned potential proposes how the ions follow a strain or a field, and directions in which it slides are pinned. That can leave one cell's modulus a fifth too high. The moduli are Voigt's averages, an upper bound. Neighbours are counted within 1.32 times the cation's usual distance to its three nearest anions, and their means are over the cations. The mean bond length averages each kind of bond's median. The formation energy is from the elements' crystals and molecules, whose runs had their own cutoff and k-meshes, with no correction. The electrons' responses are plain r²SCAN's. The spectrum is of independent electrons on a finer mesh, with the empty bands raised by HSE06's shift. Tauc's line is fitted where α is 30,000 to 200,000 per cm, and no gap is given where it ends well below the cells' lowest transitions. The index is at 633 nm, from ε∞ in a finite field, with that spectrum's dispersion.", "check_against_measurements": {"summary": "Against measurements on dense films and bulk glasses of oxides and oxynitrides, this method's mean error, and its root-mean-square error in a change, were: density 1% low and 5% (45 cases); Young's modulus 18% low and 21% (29 cases); index 1% high and 3% (34 cases); dielectric constant κ 3% low and 37% (76 cases); Tauc gap 13% low and 23% (31 cases, and 1 with no value). Over amorphous materials of all sorts, they were 1% high and 2% for 50 bond lengths, and 1% high and 13% for 53 coordination numbers. No formation energy or thermal conductivity was compared.", "properties": {"density": {"bar": "met", "least_change_taken_as_resolved": "12%"}, "Young's modulus": {"bar": "missed, with an error in a change of 21% (23% among films), against a bar of 11% and 64% for predicting no change", "least_change_taken_as_resolved": "26%"}, "refractive index": {"bar": "missed, with an error in a change of 4.1% among films, against a bar of 3.5% and 19% for predicting no change", "least_change_taken_as_resolved": "7%"}, "dielectric constant κ": {"bar": "missed, with an error in a change of 37% (45% among films), against a bar of 15% and 90% for predicting no change", "least_change_taken_as_resolved": "57%"}, "Tauc gap": {"bar": "missed, with an error in a change of 23%, against a bar of 9% and 39% for predicting no change", "least_change_taken_as_resolved": "26%"}, "mean bond length": {"bar": "missed, with an error in a change of 2.7% among films, against a bar of 2% and 22% for predicting no change", "least_change_taken_as_resolved": "4%"}, "mean coordination number": {"bar": "missed, with an error in a change of 13% (15% among films), against a bar of 10% and 69% for predicting no change", "least_change_taken_as_resolved": "17%"}}}, "atoms_in_the_cell": {"Al": 5, "Hf": 33, "N": 29, "O": 30}, "density_g_per_cm3": 9.429, "youngs_modulus_gpa": 178.602, "mean_coordination": 5.737, "mean_bond_length_angstrom": 2.117, "formation_energy_ev_per_atom": -2.634, "bulk_modulus_gpa": 151.933, "shear_modulus_gpa": 68.478, "failures": [], "structure_from_the_learned_potential": {"cubic_cell_side_angstrom": 10.677, "positions_angstrom": {"Al": [[7.247, 8.837, 1.131], [9.327, 3.397, 10.472], [0.884, 4.384, 1.238], [1.042, 1.315, 1.122], [2.185, 3.407, 6.706]], "Hf": [[7.211, 5.161, 9.47], [9.164, 0.802, 1.702], [9.236, 6.385, 0.87], [3.308, 6.05, 5.463], [6.284, 6.222, 3.109], [3.163, 8.756, 7.512], [0.667, 2.349, 4.036], [8.413, 8.466, 3.958], [0.293, 8.064, 6.064], [3.646, 1.972, 2.613], [6.602, 0.616, 3.629], [3.825, 9.767, 1.524], [3.743, 1.222, 8.825], [1.046, 9.112, 10.111], [1.431, 7.491, 2.222], [0.86, 5.719, 8.448], [8.731, 3.889, 2.758], [4.433, 4.399, 8.657], [1.263, 10.094, 4.099], [0.823, 0.365, 7.228], [5.881, 9.59, 9.164], [8.67, 0.67, 6.268], [6.264, 2.161, 0.76], [8.619, 7.722, 7.757], [9.083, 0.086, 9.315], [9.442, 3.703, 6.949], [0.491, 5.425, 4.413], [4.143, 0.973, 5.746], [3.525, 4.957, 2.552], [6.73, 2.25, 8.188], [5.805, 8.854, 5.812], [5.97, 3.735, 5.449], [3.84, 6.834, 10.543]], "N": [[2.272, 6.208, 3.645], [1.233, 6.274, 6.243], [2.553, 8.453, 0.595], [7.843, 7.297, 2.014], [4.583, 10.236, 7.333], [0.273, 0.681, 2.747], [4.182, 7.633, 6.22], [2.805, 0.782, 1.078], [5.404, 5.871, 9.765], [5.241, 2.141, 4.416], [4.755, 5.087, 4.275], [6.53, 7.656, 4.372], [10.626, 0.917, 5.439], [1.771, 9.576, 6.103], [7.721, 2.099, 2.538], [10.434, 5.529, 2.381], [10.432, 2.781, 1.163], [7.622, 10.138, 5.079], [4.96, 2.288, 7.261], [7.917, 10.0, 2.376], [9.896, 9.476, 7.788], [8.111, 4.532, 0.729], [0.155, 8.315, 3.911], [7.785, 2.535, 6.252], [5.461, 0.837, 9.857], [10.591, 0.115, 0.033], [9.016, 7.551, 5.794], [9.908, 3.758, 4.598], [2.089, 3.33, 2.4]], "O": [[4.71, 6.438, 1.766], [2.598, 1.153, 4.259], [3.187, 3.009, 9.387], [2.237, 5.747, 1.025], [5.53, 8.91, 0.629], [0.746, 3.803, 7.618], [6.043, 3.366, 9.793], [4.847, 3.36, 1.693], [5.303, 0.679, 1.989], [8.215, 1.642, 10.545], [8.535, 3.527, 8.824], [3.552, 4.516, 6.817], [2.163, 10.423, 8.83], [6.371, 4.552, 7.511], [4.235, 8.355, 9.187], [2.691, 9.097, 3.057], [7.776, 9.392, 10.147], [9.515, 5.634, 7.612], [9.897, 1.523, 7.973], [1.824, 3.788, 5.045], [4.952, 10.195, 4.509], [6.776, 8.386, 7.633], [0.024, 4.884, 10.231], [7.309, 4.642, 3.953], [8.415, 6.789, 9.644], [7.431, 0.339, 7.989], [2.807, 5.719, 9.084], [2.434, 1.674, 6.949], [10.658, 7.855, 0.676], [1.166, 7.784, 8.526]]}}, "structure_relaxed_by_dft": {"cubic_cell_side_angstrom": 10.677, "positions_angstrom": {"Al": [[7.251, 8.828, 1.116], [9.304, 3.382, 10.481], [0.884, 4.383, 1.234], [1.041, 1.321, 1.108], [2.197, 3.421, 6.697]], "Hf": [[7.212, 5.158, 9.463], [9.179, 0.762, 1.703], [9.25, 6.38, 0.866], [3.318, 6.057, 5.455], [6.287, 6.208, 3.093], [3.164, 8.751, 7.512], [0.683, 2.344, 4.063], [8.433, 8.457, 3.944], [0.298, 8.069, 6.095], [3.642, 1.968, 2.607], [6.586, 0.606, 3.618], [3.815, 9.75, 1.522], [3.726, 1.222, 8.843], [1.032, 9.109, 10.105], [1.415, 7.485, 2.23], [0.878, 5.711, 8.456], [8.724, 3.87, 2.769], [4.439, 4.388, 8.641], [1.257, 10.095, 4.097], [0.832, 0.39, 7.242], [5.877, 9.589, 9.152], [8.661, 0.67, 6.253], [6.268, 2.184, 0.769], [8.613, 7.745, 7.796], [9.073, 0.105, 9.315], [9.445, 3.687, 6.983], [0.484, 5.429, 4.436], [4.133, 0.967, 5.755], [3.514, 4.952, 2.542], [6.715, 2.235, 8.208], [5.826, 8.829, 5.801], [5.964, 3.731, 5.449], [3.84, 6.83, 10.544]], "N": [[2.266, 6.2, 3.646], [1.259, 6.285, 6.257], [2.545, 8.442, 0.587], [7.854, 7.297, 2.016], [4.589, 10.239, 7.351], [0.277, 0.704, 2.752], [4.195, 7.646, 6.222], [2.803, 0.77, 1.068], [5.397, 5.87, 9.746], [5.238, 2.128, 4.42], [4.756, 5.082, 4.259], [6.575, 7.629, 4.378], [10.632, 0.921, 5.437], [1.764, 9.594, 6.109], [7.723, 2.078, 2.524], [10.454, 5.537, 2.386], [10.438, 2.789, 1.139], [7.632, 10.133, 5.058], [4.948, 2.316, 7.263], [7.91, 9.995, 2.371], [9.915, 9.489, 7.811], [8.09, 4.522, 0.739], [0.143, 8.32, 3.919], [7.789, 2.536, 6.25], [5.489, 0.866, 9.828], [10.585, 0.119, 0.031], [9.02, 7.569, 5.831], [9.911, 3.75, 4.591], [2.09, 3.313, 2.392]], "O": [[4.713, 6.437, 1.763], [2.606, 1.158, 4.263], [3.177, 3.013, 9.392], [2.234, 5.743, 1.029], [5.531, 8.912, 0.619], [0.757, 3.813, 7.604], [6.044, 3.382, 9.797], [4.859, 3.364, 1.702], [5.297, 0.676, 1.971], [8.22, 1.652, 10.539], [8.527, 3.523, 8.831], [3.551, 4.533, 6.807], [2.151, 10.424, 8.83], [6.373, 4.546, 7.514], [4.227, 8.364, 9.193], [2.673, 9.088, 3.055], [7.787, 9.392, 10.134], [9.508, 5.639, 7.616], [9.888, 1.543, 7.957], [1.818, 3.808, 5.043], [4.96, 10.188, 4.521], [6.767, 8.386, 7.639], [0.019, 4.909, 10.24], [7.303, 4.627, 3.949], [8.41, 6.789, 9.66], [7.438, 0.336, 7.971], [2.812, 5.724, 9.081], [2.435, 1.692, 6.965], [10.652, 7.87, 0.678], [1.132, 7.772, 8.514]]}}, "run_times": ["melt and quench on the learned potential PET-MAD-S 1.6 (with VASP's single points, to correct its pressure), 6 runs (97 to 102 atoms): 8,356 to 9,440 s each on 4 vCPUs (AMD EPYC).", "r²SCAN+rVV10 relaxation in VASP, 6 runs (97 to 102 atoms): 484 to 602 s each on 16 vCPUs (AMD EPYC).", "r²SCAN response to a field in VASP, 4 runs (97 to 102 atoms): 945 to 2,781 s each on 16 vCPUs (AMD EPYC, Intel Xeon).", "r²SCAN+rVV10 force constants in VASP, 4 runs (97 to 102 atoms): 506 to 941 s each on 16 vCPUs (AMD EPYC, Intel Xeon).", "r²SCAN+rVV10 elastic constants in VASP, 6 runs (97 to 102 atoms): 948 to 1,542 s each on 16 vCPUs (AMD EPYC, Intel Xeon).", "HSE06 levels in VASP, 4 runs (97 to 102 atoms): 217 to 295 s each on 16 vCPUs (AMD EPYC, Intel Xeon).", "r²SCAN optical spectrum in VASP, 4 runs (97 to 102 atoms): 498 to 828 s each on 16 vCPUs (AMD EPYC, Intel Xeon)."]}